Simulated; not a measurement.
{"material": "amorphous Nb₅₅Ti₂₄Hf₂₁ oxide", "family": "optical oxide films and glasses", "design": {"base": "Nb", "second": "Hf", "second_percent": 21, "third": "Ti", "third_percent": 24, "fourth": null, "fourth_percent": 0}, "nominal_atomic_percent": {"Hf": 6.41, "Nb": 16.79, "O": 69.47, "Ti": 7.33}, "method": "One cell of this glass, which learned potentials quenched from the melt and DFT then relaxed. One cell's values scatter about the glass's. Springs kept the hot anions from pairing. So fast a quench leaves more disorder than a real glass has, and the composition may really crystallise or unmix. VASP then calculated the cells in r²SCAN+rVV10 at one k-point, without spin. A cell counts as relaxed if no force is over 0.15 eV/Å. A learned potential proposes how the ions follow a strain or a field, and directions in which it slides are pinned. That can leave one cell's modulus a fifth too high. The moduli are Voigt's averages, an upper bound. Neighbours are counted within 1.32 times the cation's usual distance to its three nearest anions, and their means are over the cations. The mean bond length averages each kind of bond's median. The formation energy is from the elements' crystals and molecules, whose runs had their own cutoff and k-meshes, with no correction. The electrons' responses are plain r²SCAN's. The spectrum is of independent electrons on a finer mesh, with the empty bands raised by HSE06's shift. Tauc's line is fitted where α is 30,000 to 200,000 per cm, and no gap is given where it ends well below the cells' lowest transitions. The index is at 633 nm, from ε∞ in a finite field, with that spectrum's dispersion.", "check_against_measurements": {"summary": "Against measurements on dense films and bulk glasses of oxides and oxynitrides, this method's mean error, and its root-mean-square error in a change, were: density 1% low and 5% (45 cases); Young's modulus 18% low and 21% (29 cases); index 1% high and 3% (34 cases); dielectric constant κ 3% low and 37% (76 cases); Tauc gap 13% low and 23% (31 cases, and 1 with no value). Over amorphous materials of all sorts, they were 1% high and 2% for 50 bond lengths, and 1% high and 13% for 53 coordination numbers. No formation energy or thermal conductivity was compared.", "properties": {"density": {"bar": "met", "least_change_taken_as_resolved": "12%"}, "Young's modulus": {"bar": "missed, with an error in a change of 21% (23% among films), against a bar of 11% and 64% for predicting no change", "least_change_taken_as_resolved": "26%"}, "refractive index": {"bar": "missed, with an error in a change of 4.1% among films, against a bar of 3.5% and 19% for predicting no change", "least_change_taken_as_resolved": "7%"}, "dielectric constant κ": {"bar": "missed, with an error in a change of 37% (45% among films), against a bar of 15% and 90% for predicting no change", "least_change_taken_as_resolved": "57%"}, "Tauc gap": {"bar": "missed, with an error in a change of 23%, against a bar of 9% and 39% for predicting no change", "least_change_taken_as_resolved": "26%"}, "mean bond length": {"bar": "missed, with an error in a change of 2.7% among films, against a bar of 2% and 22% for predicting no change", "least_change_taken_as_resolved": "4%"}, "mean coordination number": {"bar": "missed, with an error in a change of 13% (15% among films), against a bar of 10% and 69% for predicting no change", "least_change_taken_as_resolved": "17%"}}}, "atoms_in_the_cell": {"Hf": 6, "Nb": 16, "O": 68, "Ti": 8}, "density_g_per_cm3": 5.326, "youngs_modulus_gpa": 108.962, "mean_coordination": 5.833, "mean_bond_length_angstrom": 1.99, "formation_energy_ev_per_atom": -3.123, "static_dielectric_constant": 27.552, "refractive_index": 2.257, "tauc_gap_ev": 4.226, "bulk_modulus_gpa": 84.806, "shear_modulus_gpa": 42.369, "electronic_dielectric_constant": 4.835, "hse06_gap_between_levels_at_gamma_ev": 4.238, "failures": [], "structure_from_the_learned_potential": {"cubic_cell_side_angstrom": 10.784, "positions_angstrom": {"Hf": [[1.029, 3.809, 8.96], [9.642, 6.433, 4.701], [1.355, 8.072, 2.843], [1.186, 7.045, 10.421], [4.566, 7.292, 8.204], [3.212, 1.197, 5.685]], "Nb": [[6.352, 6.222, 5.288], [9.262, 4.065, 6.871], [6.419, 2.995, 2.101], [4.111, 0.059, 2.325], [6.923, 2.49, 9.237], [8.649, 5.916, 10.0], [9.919, 9.118, 7.186], [4.013, 4.453, 6.823], [10.708, 1.24, 5.774], [0.146, 4.597, 1.729], [6.196, 9.876, 5.245], [5.91, 8.425, 0.288], [9.496, 9.918, 3.532], [2.517, 9.684, 8.247], [10.257, 1.082, 9.206], [3.594, 4.828, 2.773]], "O": [[8.331, 0.919, 9.478], [5.11, 0.496, 5.649], [1.979, 0.132, 6.832], [5.055, 6.79, 10.247], [10.546, 10.034, 5.431], [10.021, 0.398, 0.412], [6.986, 10.085, 0.03], [3.878, 9.041, 7.238], [7.916, 10.148, 4.557], [2.535, 0.694, 0.948], [5.597, 4.482, 5.873], [1.428, 2.036, 5.172], [4.802, 3.392, 3.093], [9.269, 5.052, 0.66], [7.852, 1.523, 2.467], [5.422, 8.141, 4.903], [7.359, 2.311, 0.331], [9.818, 4.808, 8.533], [9.82, 0.373, 7.391], [7.623, 7.266, 10.639], [8.779, 9.251, 8.696], [4.978, 1.454, 1.289], [7.938, 2.944, 7.691], [7.715, 6.817, 4.184], [8.574, 9.89, 1.966], [3.347, 1.018, 3.679], [9.971, 1.051, 3.893], [1.972, 4.745, 7.498], [1.842, 4.174, 2.495], [8.151, 5.225, 5.977], [2.856, 4.612, 4.943], [0.948, 10.698, 9.539], [2.474, 2.631, 9.702], [9.978, 4.86, 3.357], [10.507, 2.662, 10.059], [6.375, 4.558, 1.145], [3.079, 6.771, 2.567], [5.104, 2.993, 9.866], [5.55, 10.103, 3.227], [4.512, 5.143, 8.516], [10.228, 2.842, 1.926], [1.493, 8.752, 0.707], [1.159, 5.02, 10.577], [6.091, 0.975, 8.56], [5.926, 7.624, 2.004], [10.732, 5.166, 5.971], [10.038, 8.097, 3.498], [6.981, 9.737, 6.922], [10.202, 7.084, 9.688], [5.786, 8.809, 9.05], [9.468, 2.768, 5.373], [7.531, 3.702, 3.439], [3.569, 0.141, 9.278], [3.725, 2.633, 6.924], [4.442, 9.416, 0.816], [4.967, 5.998, 3.85], [2.705, 7.84, 9.212], [0.579, 10.065, 2.587], [3.906, 4.782, 0.917], [0.069, 2.488, 7.565], [3.45, 6.475, 6.559], [9.313, 7.671, 6.277], [6.188, 6.906, 7.009], [0.589, 6.597, 1.643], [1.126, 7.002, 4.616], [3.127, 9.125, 3.187], [7.097, 4.686, 9.495], [0.819, 8.676, 7.731]], "Ti": [[4.582, 7.821, 3.19], [5.284, 4.913, 10.413], [9.138, 2.732, 3.385], [1.798, 5.773, 5.818], [3.71, 1.587, 10.349], [7.087, 10.107, 8.734], [0.994, 10.502, 0.809], [8.19, 0.531, 0.792]]}}, "structure_relaxed_by_dft": {"cubic_cell_side_angstrom": 10.789, "positions_angstrom": {"Hf": [[1.016, 3.789, 8.973], [9.658, 6.446, 4.683], [1.371, 8.11, 2.856], [1.222, 7.025, 10.484], [4.565, 7.321, 8.216], [3.216, 1.199, 5.731]], "Nb": [[6.312, 6.273, 5.231], [9.242, 4.083, 6.844], [6.423, 2.992, 2.082], [4.089, 0.077, 2.363], [6.92, 2.487, 9.24], [8.697, 5.897, 9.975], [9.9, 9.116, 7.199], [4.005, 4.462, 6.826], [10.734, 1.236, 5.784], [0.157, 4.612, 1.734], [6.188, 9.87, 5.216], [6.003, 8.355, 0.327], [9.512, 9.929, 3.547], [2.489, 9.674, 8.273], [10.233, 1.071, 9.186], [3.621, 4.864, 2.767]], "O": [[8.311, 0.894, 9.491], [5.09, 0.462, 5.682], [1.959, 0.148, 6.865], [5.069, 6.79, 10.264], [10.57, 10.035, 5.433], [10.013, 0.387, 0.399], [6.921, 10.092, 0.064], [3.862, 9.059, 7.253], [7.939, 10.126, 4.582], [2.55, 0.656, 0.965], [5.562, 4.538, 5.826], [1.443, 2.043, 5.17], [4.782, 3.402, 3.054], [9.274, 5.058, 0.659], [7.869, 1.524, 2.463], [5.391, 8.175, 4.785], [7.343, 2.292, 0.328], [9.822, 4.819, 8.524], [9.773, 0.374, 7.37], [7.652, 7.275, 10.572], [8.782, 9.255, 8.716], [4.962, 1.433, 1.261], [7.976, 2.922, 7.714], [7.72, 6.825, 4.174], [8.582, 9.884, 1.972], [3.397, 1.07, 3.715], [9.971, 1.053, 3.905], [1.982, 4.688, 7.494], [1.843, 4.236, 2.52], [8.108, 5.224, 5.986], [2.879, 4.627, 4.947], [0.941, 10.71, 9.537], [2.453, 2.604, 9.709], [9.96, 4.86, 3.361], [10.462, 2.659, 10.043], [6.386, 4.554, 1.143], [3.097, 6.849, 2.427], [5.099, 2.998, 9.856], [5.601, 10.238, 3.249], [4.546, 5.171, 8.507], [10.257, 2.843, 1.936], [1.493, 8.767, 0.728], [1.159, 4.994, 10.599], [6.063, 0.968, 8.573], [6.147, 7.579, 2.024], [10.731, 5.173, 5.977], [10.062, 8.105, 3.507], [6.979, 9.745, 6.922], [10.259, 7.079, 9.718], [5.779, 8.813, 9.082], [9.474, 2.769, 5.378], [7.525, 3.694, 3.436], [3.574, 0.101, 9.333], [3.766, 2.634, 6.955], [4.449, 9.159, 1.117], [4.949, 6.045, 3.757], [2.706, 7.846, 9.24], [0.573, 10.09, 2.591], [3.91, 4.791, 0.894], [0.074, 2.459, 7.572], [3.401, 6.493, 6.599], [9.326, 7.655, 6.282], [6.15, 6.972, 6.949], [0.581, 6.602, 1.668], [1.144, 6.968, 4.585], [3.101, 9.183, 3.281], [7.107, 4.672, 9.507], [0.805, 8.684, 7.731]], "Ti": [[4.583, 7.912, 2.984], [5.283, 4.909, 10.4], [9.148, 2.744, 3.385], [1.796, 5.775, 5.822], [3.716, 1.575, 10.36], [7.056, 10.113, 8.715], [0.979, 10.508, 0.807], [8.179, 0.504, 0.801]]}}, "run_times": ["melt and quench on the learned potential PET-MAD-S 1.6 (with VASP's single points, to correct its pressure), 6 runs (98 to 102 atoms): 9,614 to 14,317 s each on 4 vCPUs (AMD EPYC).", "r²SCAN+rVV10 relaxation in VASP, 6 runs (98 to 102 atoms): 704 to 7,485 s each on 16 vCPUs (AMD EPYC).", "r²SCAN response to a field in VASP, 4 runs (98 to 102 atoms): 1,943 to 2,990 s each on 16 vCPUs (AMD EPYC).", "r²SCAN+rVV10 force constants in VASP, 4 runs (98 to 102 atoms): 644 to 1,287 s each on 16 vCPUs (AMD EPYC, Intel Xeon).", "r²SCAN+rVV10 elastic constants in VASP, 6 runs (98 to 102 atoms): 925 to 5,746 s each on 16 vCPUs (AMD EPYC, Intel Xeon).", "HSE06 levels in VASP, 4 runs (98 to 102 atoms): 232 to 409 s each on 16 vCPUs (AMD EPYC, Intel Xeon).", "r²SCAN optical spectrum in VASP, 4 runs (98 to 102 atoms): 579 to 1,600 s each on 16 vCPUs (AMD EPYC, Intel Xeon)."]}